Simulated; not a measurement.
{"material": "amorphous Co₇₂B₁₂P₁₁Cr₅", "nominal_atomic_percent": {"B": 12.0, "Co": 72.0, "Cr": 5.0, "P": 11.0}, "how_its_cells_were_made": "The learned potential PET-OMat-S 1.0 cooled 4 melts of about 100 atoms (starting temperature 2400 to 2600 K) at 66 to 71 K/ps, with its pressure corrected to DFT's, to 45% of their starting temperature, and then to 300 K in a few ps. VASP, in r²SCAN at one k-point, with collinear spin from a ferromagnetic start, then relaxed each glass's atoms and volume at 0 K. So fast a quench leaves more disorder than a real glass has, and the composition may really crystallise or unmix.", "cell": "Number 4 of 4. One cell's values scatter about the glass's.", "atoms_in_the_cell": {"B": 12, "Co": 73, "Cr": 5, "P": 11}, "structure": {"method": "A learned potential's quench, relaxed in r²SCAN by VASP.", "cubic_cell_side_angstrom": 10.126, "positions_angstrom": {"B": [[0.81, 3.59, 3.21], [5.66, 9.25, 7.37], [8.05, 3.27, 6.65], [0.9, 2.17, 6.54], [0.89, 8.28, 5.91], [2.41, 4.58, 9.7], [7.0, 0.31, 0.22], [1.47, 9.45, 9.23], [3.89, 2.01, 1.44], [7.54, 8.6, 3.63], [8.58, 10.11, 6.52], [1.83, 1.13, 4.22]], "Co": [[9.05, 8.14, 6.13], [0.19, 2.91, 9.46], [5.77, 7.57, 3.78], [5.56, 9.3, 9.56], [7.39, 2.3, 0.74], [4.4, 8.99, 5.64], [7.53, 1.54, 5.71], [6.25, 4.59, 5.98], [2.69, 9.9, 2.31], [0.61, 9.26, 0.88], [6.76, 8.69, 1.66], [0.86, 7.53, 9.25], [5.86, 2.74, 4.61], [9.61, 5.07, 2.97], [9.75, 9.47, 8.19], [4.25, 5.61, 4.82], [0.46, 0.17, 5.97], [4.1, 3.3, 6.16], [8.89, 4.4, 0.68], [5.1, 1.69, 9.71], [0.45, 0.33, 3.08], [3.29, 7.43, 3.46], [8.06, 6.12, 9.59], [6.9, 9.05, 5.74], [8.24, 3.75, 8.58], [2.24, 6.43, 0.92], [9.26, 1.72, 7.43], [6.31, 0.21, 3.89], [6.15, 5.51, 8.31], [7.17, 0.42, 8.06], [6.24, 5.09, 3.57], [3.96, 3.67, 3.63], [9.03, 0.98, 9.73], [0.65, 6.54, 6.9], [1.47, 1.07, 8.23], [10.02, 3.93, 6.71], [0.3, 5.18, 9.01], [5.59, 2.8, 2.21], [6.24, 4.95, 1.01], [0.75, 7.08, 4.39], [3.89, 1.32, 4.01], [2.55, 6.02, 8.3], [2.12, 5.04, 5.86], [3.09, 8.16, 9.49], [2.01, 3.01, 4.91], [2.55, 2.51, 10.05], [5.29, 0.96, 6.23], [3.19, 0.22, 0.14], [6.21, 2.73, 7.45], [3.94, 10.05, 8.02], [7.97, 6.66, 4.51], [7.68, 6.57, 2.04], [3.65, 4.14, 1.26], [1.95, 3.51, 7.77], [4.17, 4.0, 8.73], [8.72, 10.0, 4.41], [2.1, 2.28, 2.46], [1.11, 4.25, 1.14], [8.15, 4.02, 4.8], [8.52, 8.58, 0.02], [9.96, 6.59, 1.05], [2.05, 8.88, 7.38], [2.92, 7.21, 6.0], [9.7, 2.53, 1.98], [7.11, 7.96, 8.01], [6.04, 6.87, 6.09], [5.28, 0.47, 1.63], [7.75, 1.96, 3.34], [4.36, 6.08, 10.03], [9.34, 8.14, 2.83], [4.58, 7.58, 7.89], [8.23, 5.66, 6.93], [2.78, 0.99, 6.15]], "Cr": [[9.87, 2.2, 4.6], [8.41, 0.21, 1.9], [4.41, 8.05, 1.36], [2.17, 9.22, 4.6], [2.05, 5.29, 3.23]], "P": [[7.73, 3.93, 2.51], [3.65, 2.04, 8.0], [0.92, 1.24, 0.85], [4.45, 5.79, 2.45], [4.46, 9.33, 3.38], [9.17, 7.27, 8.18], [6.24, 3.58, 9.49], [9.89, 5.35, 5.12], [6.24, 7.24, 10.07], [1.41, 7.97, 2.45], [4.26, 5.46, 7.03]]}}, "density": {"method": "The volume that VASP's r²SCAN gave after the learned potential's quench.", "known_error": "Against 31 measured amorphous metals it was 3% high on average, and its root-mean-square error in a change was 9%.", "g_per_cm3": 8.05}}